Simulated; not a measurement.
{"formula": "La2Ir2In3", "space_group": "C2/m", "property": "orbital make-up of the electronic states", "method": {"name": "r²SCAN, with Löwdin's projections of the states", "program": "our DFT code", "known_error": "In our tests on 61 crystals, our DFT code and VASP agreed within 0.05 eV on a centre and 1 point on a share nine times in ten, but another choice of orbitals often changes a share by 10 to 60% of itself, and typically moves a centre by 0.1 eV, or by 0.3 for an early metal's d and 0.7 for a metal's p."}, "notes": ["Our DFT code projects the states on free atoms' orbitals, made orthogonal by Löwdin's method, and our own script averages over energy, so counts and shares are approximate.", "A shell's centre is the mean energy of the middle 80% of its filled states, over all its element's atoms, and its marks are the means around their 10% and 90% points. Its count includes its share of the bonds, so a formally empty shell has one too.", "Energies are from the Fermi level, and states are counted down to −12 eV, or −17 for La 5d, In 5s and In 5p. A shell may have gaps between its marks, so its centre is a mean and needn't be a level. Weight in a distant band can pull a mark far out, and the centre too.", "Densities of states are of both spins, and are converged to about 5%, except beside narrow peaks and in dips. Those at the Fermi level are averaged over about 0.1 eV, so beside a steep edge they take in its tail.", "The rest of the states lies in shells that aren't named, such as most elements' outer s, or in no orbital, as between the atoms. Most metals' empty p shells aren't projected on, so their neighbours' counts and shares take in part of that weight.", "The d shell of La is wide enough to take in part of the neighbours' states, so its weight in the filled states and at the Fermi level can be too high.", "The f shell of La is empty in the free atom, so its count is mixed in from other states, and its weight in the filled states and at the Fermi level depends much on the projection.", "These states are calculated without spin–orbit coupling, which would split In 5p and Ir 5d."], "structure": {"cell": {"a": 10.581, "b": 4.431, "c": 7.65, "beta": 113.49}, "sites": [["La", "4i", 0.3535, 0, 0.217], ["Ir", "4i", 0.3575, 0, 0.8026], ["In", "2a", 0, 0, 0], ["In", "4i", 0.1352, 0, 0.444]], "relaxed_in": "r²SCAN", "starting_structure": "a calculated one from the Alexandria database"}, "values": {"filled_shells": {"La 5d": {"electrons_per_atom": 2.1, "centre_eV": -2.56, "lower_mark_eV": -6.0, "upper_mark_eV": -0.4}, "La 4f": {"electrons_per_atom": 0.2, "centre_eV": -1.76, "lower_mark_eV": -3.7, "upper_mark_eV": -0.3}, "Ir 5d": {"electrons_per_atom": 8.1, "centre_eV": -2.44, "lower_mark_eV": -3.8, "upper_mark_eV": -1.3}, "In 5s": {"electrons_per_atom": 1.1, "centre_eV": -6.05, "lower_mark_eV": -8.1, "upper_mark_eV": -2.1}, "In 5p": {"electrons_per_atom": 2.0, "centre_eV": -2.98, "lower_mark_eV": -6.5, "upper_mark_eV": -0.6}}, "states_at_the_fermi_level_per_eV_per_atom": 0.55, "mean_states_per_eV_per_atom_in_ranges_from_the_fermi_level": {"−1.5 to 0 eV": 0.54, "−0.3 to 0 eV": 0.51, "0 to 0.3 eV": 0.63, "0 to 1.5 eV": 0.57}, "shares_at_the_fermi_level_percent": {"La 5d": 32, "In 5p": 31, "Ir 5d": 20, "La 4f": 4, "In 5s": 4, "the rest": 10}, "states_at_the_fermi_level_per_eV_per_atom_of_its_element": {"La 5d": 0.62, "La 4f": 0.086, "Ir 5d": 0.38, "In 5s": 0.048, "In 5p": 0.39}}, "ground_state": {"method": "r²SCAN", "program": "our DFT code", "energy_above_hull_meV_per_atom": 52, "magnetic_order": "none"}, "notes_on_the_results": {"notes": ["Within 1.5 eV of the Fermi level the density of states, per eV and atom and averaged over about 0.1 eV, is highest (0.83) at the upper end of that range. Within 1.5 eV of the Fermi level it is lowest (0.32) at +1.05 eV."]}, "run_times": {"this_property": ["Our DFT code, r²SCAN single point with density of states (7 atoms, 405 k-points, 2,560-point k-mesh for the density of states): 35 s on 16 vCPUs (AMD EPYC)."]}}